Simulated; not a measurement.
{"formula": "Nb2RhGa", "space_group": "Pmmm", "property": "relaxed structure and formation energy", "method": {"name": "r²SCAN", "program": "dft", "known_error": "On alloys and other crystals with few anions or none in our tests, it missed measured formation enthalpies by 0.05 eV per atom and volumes by 1.5% on average. Its competing phases and elements may have used any of our builds. Put on one zero, their energies agreed within 0.13 meV per atom in nine of ten, but about one magnetic run in fifty ended in another state."}, "notes": ["A learned potential took the relaxation's first steps, and DFT finished it. No distortion of lower symmetry was looked for, except any that an order of spins or orbitals brings, so the crystal may be unstable against one.", "The hull is built from a list of measured and predicted phases of these elements, in the same method. Most of those were relaxed by a learned potential and then loosely by DFT, which in a few left the potential's cell as it was.", "In our tests the cohesive energies of 22 transition metals missed by 0.4 eV per atom on average, and a compound carries its elements' errors in proportion.", "The states at the Fermi level are averaged over about 0.1 eV.", "The formation energy is relative to bcc Nb, fcc Rh and α-Ga.", "Our list of phases has no other structure of this formula, so none was compared."], "values": {"formation_energy_eV_per_atom": -0.434, "energy_above_hull_meV_per_atom": 76, "cohesive_energy_eV_per_atom": 5.72, "band_gap_eV": 0.0, "states_at_fermi_level_per_eV_per_atom": 0.56, "unenhanced_sommerfeld_coefficient_mJ_per_K2_per_mol_of_atoms": 1.31, "density_g_per_cm3": 9.39, "volume_Å3_per_atom": 15.85, "magnetic_order": "none", "dimensions_of_bonding": 3, "is_polar": false, "nearest_neighbours_Å": {"Nb–Nb": 2.69, "Rh–Ga": 2.73}, "neighbours": {"Nb": "4 Nb (1 at 2.69, 1 at 2.77 and 2 at 2.84 Å), 4 Rh at 2.83 Å and 4 Ga at 2.85 Å [cuboctahedron]", "Rh": "2 Ga at 2.73 Å, 8 Nb at 2.83 Å and 2 Rh at 2.84 Å [cuboctahedron]", "Ga": "2 Rh at 2.73 Å, 2 Ga at 2.84 Å and 8 Nb at 2.85 Å [cuboctahedron]"}, "lowest_mixture_of_other_formulas": [{"formula": "Nb3Ga2", "space_group": "P4/mbm", "share_of_atoms": 0.385, "formation_energy_eV_per_atom": -0.449, "structure_is_from": "the Materials Project"}, {"formula": "Rh2NbGa", "space_group": "I4/mmm", "share_of_atoms": 0.385, "formation_energy_eV_per_atom": -0.687, "structure_is_from": "Alexandria"}, {"formula": "Nb3Rh", "space_group": "Pm-3n", "share_of_atoms": 0.231, "formation_energy_eV_per_atom": -0.315, "structure_is_from": "the Materials Project"}], "energy_above_that_mixture_meV_per_atom": 76}, "structure": {"cell": {"a": 2.845, "b": 4.079, "c": 5.464}, "sites": [["Nb", "2q", 0, 0, 0.2464], ["Rh", "1f", 0.5, 0.5, 0], ["Ga", "1h", 0.5, 0.5, 0.5]], "relaxed_in": "r²SCAN", "before_relaxation": {"source": "a calculated one from the Alexandria database", "space_group": "Pmmm", "cell": {"a": 2.874, "b": 4.098, "c": 5.512}, "sites": [["Nb", "2q", 0, 0, 0.2478], ["Rh", "1f", 0.5, 0.5, 0], ["Ga", "1h", 0.5, 0.5, 0.5]]}}, "notes_on_the_results": {"notes": ["No lower state came from starting with parallel or opposed spins."]}, "run_times": {"relaxation_and_ground_state": ["The learned potential PET-MAD, first guess at the structure, which DFT may not use (4 atoms): 18 s on 4 vCPUs (AMD EPYC).", "r²SCAN single point, 12 runs: from 6 s (4 atoms, 500 k-points, light settings) to 16 s (8 atoms, 288 k-points, spin-polarised, light settings) on 4 vCPUs (AMD EPYC), summing to 2.1 min.", "r²SCAN relaxation (4 atoms, 600 k-points, 5 steps): 14 s on 4 vCPUs (AMD EPYC).", "r²SCAN relaxation (4 atoms, 3,240 k-points, 5 steps): 13 s on 16 vCPUs (AMD EPYC).", "r²SCAN single point with band energies (4 atoms, 672 k-points, bands at 550 k-points): 13 s on 4 vCPUs (AMD EPYC).", "Together these used 15 vCPU-minutes."]}}